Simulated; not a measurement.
{"property": "hyperfine couplings of a paramagnetic defect, as ESR and ENDOR would see them", "host": "β-Ga₂O₃", "formula": "Ga2O3", "defect": "C on a site of O next to F on a site of O", "symbol": "C_O–F_O", "charge": 0, "spin_S": "1/2", "lies_on": "site 1 of O's 3 kinds (3 Ga at a mean 1.91 Å in the crystal) and site 3 of O's 3 kinds (3 Ga at a mean 1.87 Å in the crystal)", "method": "Every coupling is calculated by DFT, and not measured, in the plane-wave PAW program VASP 6.6.1 (a patched build), with the tensors as in Szász, Hornos, Marsman and Gali (Phys. Rev. B 88, 075202). Each is under its method's name: the screened hybrid HSE06; DD-PBE0, an unscreened hybrid with a share of 1/ε∞ = 0.265 of exact exchange (with ε∞ from r²SCAN in our DFT code); the meta-GGA r²SCAN; or the GGA PBEsol. With less exact exchange a trapped carrier tends to spread further. The cell has 170 sites, on r²SCAN's lattice from our DFT code, with the Γ point alone, a cutoff of 405 eV and the PAW files C, F, Ga_d_GW and O. The starting structure and the spin came from an earlier search over sites, shapes and spins, in r²SCAN and HSE06 in our DFT code. HSE06 relaxed it at that spin, aiming at forces under 0.05 eV/Å. Each method was then made self-consistent at that one structure and spin, from HSE06's orbitals. The contact term includes VASP's perturbative term for the core's polarisation at C, F and O, which VASP finds with a GGA's potential in every method. It leaves out the frozen core's polarisation at Ga. The calculation is scalar-relativistic, with no spin–orbit coupling, and so has no g shift and no orbital term. It has no vibrations either. Nuclear spins, moments and abundances are from EasySpin's table, after Stone (IAEA INDC(NDS)-0658 and 0650).", "lab_check": "For nuclei other than transition-metal guests' own, the method passed its check against 73 measured couplings of 45 centres: HSE06's median error in a coupling's size was 7%, with 65 within 30%. DD-PBE0's was 7%, r²SCAN's 10% and PBEsol's 19%. HSE06's median error in 16 measured quadrupole couplings' sizes was 8%, and 58 of 71 centres had the point group of their source's model. Signs weren't checked, and many of the measured values were read from abstracts or from others' tables. Another 8 measured centres have no finished calculation.", "known_error": "In tests in HSE06 on a few centres, the largest coupling of the atom with the most spin changed by up to 7% in a cell twice as large (5 centres, in SiC, AlN, Si₃N₄ and HfO₂), by up to 3% with a higher cutoff and finer grids (9 centres), and by under 1% when relaxed further (10). In the first two of those tests, weaker couplings changed by up to 11% and 6%. All of those were at the Γ point. For five more centres in smaller cells of InGaZnO₄, In₂O₃ and ZnO, three of them at a mean-value point, the higher cutoff and finer grids changed none by over 4%. In narrower gaps the spin reaches further, and the errors are larger: for Se⁺ in Si, in PBEsol, 512 sites on a mesh changed the nearest Si's coupling by about 20%, and a weaker one by over a factor of two. Each PAW file was tested on a few small radicals or free ions, against all-electron X2C in PySCF in the same functional, with the coupling's operator by our own code. Each isotope below has VASP's error in a for the worst test with s-like spin, and for the worst with pure p or d spin, whose a comes from polarisation alone, where there was such a test. Those errors are percentages of the all-electron HSE06 value, and a positive one lies on the side away from zero. With p or d spin, much of r²SCAN's and PBEsol's difference from HSE06 in a is this error in the core's treatment, so b and the atoms' spins compare the functionals more fairly. The field gradients weren't tested in that way. Quadrupole couplings of B, Zn, Ga, Ge and In may be somewhat off. Searching 61 defects again, with three times the random moves, found a lower state at 7 of their 183 stable charges (4%).", "definitions": "Couplings are for H = S·A·I, with the state's whole spin S, and include the sign of the isotope's magnetic moment. The isotropic part a is the contact term. The axial part b is half of the dipolar principal value of largest size, so an axial tensor has a + 2b along its axis and a − b across it. At g = 2, 28.0 MHz splits a line by 1 mT. Vzz is the electric field gradient's principal value of largest size, and η is |Vxx − Vyy|/|Vzz|. In the methods other than HSE06, b and Vzz are from the principal values whose axes lie nearest to HSE06's. An atom's spin is the net spin, in electrons, of all the space that is nearer to it than to any other atom, so a vacancy's is shared among its neighbours. The parts by angular momentum are those within its PAW sphere, which misses much of a diffuse orbital and can take in some of a neighbour's. Places are in Å from the defect's middle. They and the axes are in the Cartesian frame of the primitive cell below. A small v is a vacancy.", "notes": ["In the search this charge was never the lowest, at any Fermi level in the gap, so it would be seen only out of equilibrium, as after light or irradiation."], "structure_in_HSE06": {"in_words": "One C lies on a 3-fold site of O, with 3 Ga at 1.87 to 1.89 Å. One F lies on a 3-fold site of O, with 3 Ga at 1.89 to 2.41 Å. Those two atoms are 2.99 Å apart.", "atoms_as_element_x_y_z_spin": ["C -1.14 0.83 0.49 0.81", "F 1.14 -0.83 -0.49 0.00", "Ga -2.20 -0.68 0.22 0.01", "Ga 0.67 1.05 0.94 0.01", "Ga -2.19 2.38 0.23 0.01", "Ga 0.48 -0.67 -2.26 0.00", "Ga 0.61 -2.30 0.98 0.00"]}, "spin_on_all_atoms_by_element": {"HSE06": {"C": 0.81, "F": 0.01, "Ga": 0.03, "O": 0.15}, "DD-PBE0": {"C": 0.82, "F": 0.01, "Ga": 0.03, "O": 0.15}, "r²SCAN": {"C": 0.82, "F": 0.0, "Ga": 0.02, "O": 0.15}, "PBEsol": {"C": 0.77, "F": 0.01, "Ga": 0.04, "O": 0.19}}, "isotopes": {"¹³C": {"I": "1/2", "γ/2π_MHz/T": 10.708, "natural_abundance_percent": 1.07, "tests_on_radicals": {"with s-like spin": {"all_electron_a_in_HSE06_MHz": 288, "VASP's_error_percent": {"HSE06": 1, "r²SCAN": 9, "PBEsol": 5}}, "with pure p spin": {"all_electron_a_in_HSE06_MHz": 83.2, "VASP's_error_percent": {"HSE06": 5, "r²SCAN": 40, "PBEsol": 19}}, "VASP's_error_in_b_in_HSE06_percent": 3}}, "¹⁹F": {"I": "1/2", "γ/2π_MHz/T": 40.078, "natural_abundance_percent": 100.0, "tests_on_radicals": {"with s-like spin": {"all_electron_a_in_HSE06_MHz": 999, "VASP's_error_percent": {"HSE06": -1, "r²SCAN": 7, "PBEsol": 0}}, "with pure p spin": {"all_electron_a_in_HSE06_MHz": 153, "VASP's_error_percent": {"HSE06": 32, "r²SCAN": 205, "PBEsol": 59}}, "VASP's_error_in_b_in_HSE06_percent": 1}}, "⁶⁹Ga": {"I": "3/2", "γ/2π_MHz/T": 10.248, "Q_barn": 0.171, "natural_abundance_percent": 60.108, "tests_on_radicals": {"with s-like spin": {"all_electron_a_in_HSE06_MHz": 1783, "VASP's_error_percent": {"HSE06": -1, "r²SCAN": -3, "PBEsol": 0}}, "with pure p spin": {"all_electron_a_in_HSE06_MHz": -310, "VASP's_error_percent": {"HSE06": 22, "r²SCAN": 31, "PBEsol": 5}}, "VASP's_error_in_b_in_HSE06_percent": -2}}, "¹⁷O": {"I": "5/2", "γ/2π_MHz/T": -5.774, "Q_barn": -0.0256, "natural_abundance_percent": 0.038, "tests_on_radicals": {"with s-like spin": {"all_electron_a_in_HSE06_MHz": -275, "VASP's_error_percent": {"HSE06": 3, "r²SCAN": 15, "PBEsol": 6}}, "with pure p spin": {"all_electron_a_in_HSE06_MHz": -58.8, "VASP's_error_percent": {"HSE06": 5, "r²SCAN": 69, "PBEsol": 19}}, "VASP's_error_in_b_in_HSE06_percent": 2}}}, "about_the_shells": "No symmetry was imposed on the runs. The approximate point group has those of the crystal's operations that keep the nearby atoms within 0.07 Å (0.2 Å in a flexible network, if its bonds match), and the main spins and their couplings within 15%, in HSE06 or on a mesh if one was run. Spins and tensors are averaged over it, since the supercell and its k-point often have less symmetry than the defect. Where they split like nuclei by more than that, the group found is too low. A shell is the nuclei of one element that lie about as far from the defect's middle and whose principal values match within about 5% of the largest, by symmetry or by chance. Its values are their mean, and its place, neighbours and axis are those of one of them. Only the defect's own atoms, those with the most spin and the most strongly coupled are given, and none that lies nearly as close to the defect's image in the next cell. The values are for one frozen structure, whose spin can be gathered on fewer atoms than ESR finds. A real centre that hops or tunnels between like distortions shows their average, and one on another of the host's sites may differ.", "approximate_point_group": "C1", "shells": [{"nucleus": "¹³C", "count": 1, "role": "the defect's own and the one with the most spin in HSE06", "place_Å": "-1.14 0.83 0.49", "neighbours": "3 Ga at 1.87 to 1.89 Å", "spin_on_each_atom": {"HSE06": 0.814, "DD-PBE0": 0.816, "r²SCAN": 0.818, "PBEsol": 0.765}, "spin_in_its_sphere_in_HSE06": {"s": 0.025, "p": 0.398}, "isotropic_a_MHz": {"HSE06": 79.5, "DD-PBE0": 80.3, "r²SCAN": 153, "PBEsol": 69.2}, "core's_part_of_a_in_HSE06_MHz": -82.3, "axial_b_MHz": {"HSE06": 70.5, "DD-PBE0": 70.5, "r²SCAN": 72.1, "PBEsol": 66.4}, "principal_values_in_HSE06_MHz": [220, 9.28, 8.7], "axis_of_b_in_HSE06": "-0.21 -0.02 0.98"}, {"nucleus": "¹⁹F", "count": 1, "role": "the defect's own", "place_Å": "1.14 -0.83 -0.49", "from_the_nearest_atom_with_the_most_spin_Å": 2.99, "neighbours": "2 Ga at 1.89 to 2.14 Å", "spin_on_each_atom": {"HSE06": 0.005, "DD-PBE0": 0.005, "r²SCAN": 0.004, "PBEsol": 0.005}, "spin_in_its_sphere_in_HSE06": {"p": 0.002}, "isotropic_a_MHz": {"HSE06": 13.0, "DD-PBE0": 12.9, "r²SCAN": 10.9, "PBEsol": 12.9}, "core's_part_of_a_in_HSE06_MHz": -3.09, "axial_b_MHz": {"HSE06": 7.73, "DD-PBE0": 7.71, "r²SCAN": 7.95, "PBEsol": 8.25}, "principal_values_in_HSE06_MHz": [28.4, 5.87, 4.6], "axis_of_b_in_HSE06": "0.76 -0.64 -0.10"}, {"nucleus": "⁶⁹Ga", "count": 1, "place_Å": "0.67 1.05 0.94", "from_the_nearest_atom_with_the_most_spin_Å": 1.88, "neighbours": "1 C at 1.88 Å and 3 O at 1.92 to 1.99 Å", "spin_on_each_atom": {"HSE06": 0.009, "DD-PBE0": 0.009, "r²SCAN": 0.006, "PBEsol": 0.011}, "spin_in_its_sphere_in_HSE06": {"s": -0.013, "p": 0.001, "d": 0.012}, "isotropic_a_MHz": {"HSE06": -248, "DD-PBE0": -251, "r²SCAN": -262, "PBEsol": -225}, "axial_b_MHz": {"HSE06": 7.37, "DD-PBE0": 7.38, "r²SCAN": 7.62, "PBEsol": 7.22}, "principal_values_in_HSE06_MHz": [-258, -253, -234], "axis_of_b_in_HSE06": "-0.39 0.07 0.92", "quadrupole_coupling_eQVzz/h_MHz": {"HSE06": -73.4, "DD-PBE0": -73.8, "r²SCAN": -71.3, "PBEsol": -68.2}, "η_in_HSE06": 0.3}, {"nucleus": "⁶⁹Ga", "count": 1, "place_Å": "-2.20 -0.68 0.22", "from_the_nearest_atom_with_the_most_spin_Å": 1.87, "neighbours": "1 C at 1.87 Å and 3 O at 1.87 to 1.90 Å", "spin_on_each_atom": {"HSE06": 0.013, "DD-PBE0": 0.013, "r²SCAN": 0.01, "PBEsol": 0.016}, "spin_in_its_sphere_in_HSE06": {"s": -0.009, "p": -0.002, "d": 0.015}, "isotropic_a_MHz": {"HSE06": -185, "DD-PBE0": -186, "r²SCAN": -198, "PBEsol": -168}, "axial_b_MHz": {"HSE06": 6.71, "DD-PBE0": 6.71, "r²SCAN": 7.08, "PBEsol": 6.65}, "principal_values_in_HSE06_MHz": [-194, -189, -171], "axis_of_b_in_HSE06": "-0.20 0.01 0.98", "quadrupole_coupling_eQVzz/h_MHz": {"HSE06": -43.2, "DD-PBE0": -43.5, "r²SCAN": -42.2, "PBEsol": -40.3}, "η_in_HSE06": 0.35}, {"nucleus": "⁶⁹Ga", "count": 1, "place_Å": "-2.19 2.38 0.23", "from_the_nearest_atom_with_the_most_spin_Å": 1.89, "neighbours": "3 O at 1.87 to 1.91 Å and 1 C at 1.89 Å", "spin_on_each_atom": {"HSE06": 0.013, "DD-PBE0": 0.013, "r²SCAN": 0.01, "PBEsol": 0.015}, "spin_in_its_sphere_in_HSE06": {"s": -0.009, "p": -0.002, "d": 0.014}, "isotropic_a_MHz": {"HSE06": -181, "DD-PBE0": -181, "r²SCAN": -192, "PBEsol": -167}, "axial_b_MHz": {"HSE06": 6.44, "DD-PBE0": 6.44, "r²SCAN": 6.78, "PBEsol": 6.41}, "principal_values_in_HSE06_MHz": [-189, -185, -168], "axis_of_b_in_HSE06": "-0.31 0.11 0.94", "quadrupole_coupling_eQVzz/h_MHz": {"HSE06": -42.3, "DD-PBE0": -42.5, "r²SCAN": -41.2, "PBEsol": -39.2}, "η_in_HSE06": 0.35}, {"nucleus": "¹⁷O", "count": 1, "place_Å": "-1.81 0.85 3.22", "from_the_nearest_atom_with_the_most_spin_Å": 2.81, "neighbours": "3 Ga at 1.84 to 1.95 Å", "spin_on_each_atom": {"HSE06": 0.044, "DD-PBE0": 0.044, "r²SCAN": 0.047, "PBEsol": 0.054}, "spin_in_its_sphere_in_HSE06": {"s": 0.003, "p": 0.029}, "isotropic_a_MHz": {"HSE06": -26.9, "DD-PBE0": -26.9, "r²SCAN": -29.0, "PBEsol": -27.1}, "core's_part_of_a_in_HSE06_MHz": 4.82, "axial_b_MHz": {"HSE06": -6.31, "DD-PBE0": -6.29, "r²SCAN": -6.98, "PBEsol": -7.6}, "principal_values_in_HSE06_MHz": [-39.5, -20.6, -20.5], "axis_of_b_in_HSE06": "-0.27 0.01 0.96", "quadrupole_coupling_eQVzz/h_MHz": {"HSE06": 6.49, "DD-PBE0": 6.49, "r²SCAN": 6.32, "PBEsol": 6.24}, "η_in_HSE06": 0.02}, {"nucleus": "¹⁷O", "count": 1, "place_Å": "-0.44 0.87 -2.31", "from_the_nearest_atom_with_the_most_spin_Å": 2.89, "neighbours": "3 Ga at 1.80 to 1.98 Å", "spin_on_each_atom": {"HSE06": 0.037, "DD-PBE0": 0.037, "r²SCAN": 0.039, "PBEsol": 0.044}, "spin_in_its_sphere_in_HSE06": {"s": 0.002, "p": 0.024}, "isotropic_a_MHz": {"HSE06": -20.1, "DD-PBE0": -20.1, "r²SCAN": -21.6, "PBEsol": -19.5}, "core's_part_of_a_in_HSE06_MHz": 4.02, "axial_b_MHz": {"HSE06": -5.27, "DD-PBE0": -5.26, "r²SCAN": -5.86, "PBEsol": -6.19}, "principal_values_in_HSE06_MHz": [-30.6, -14.8, -14.8], "axis_of_b_in_HSE06": "-0.15 -0.06 0.99", "quadrupole_coupling_eQVzz/h_MHz": {"HSE06": 6.78, "DD-PBE0": 6.78, "r²SCAN": 6.62, "PBEsol": 6.57}, "η_in_HSE06": 0.1}, {"nucleus": "¹⁷O", "count": 1, "place_Å": "-2.75 2.41 -1.56", "from_the_nearest_atom_with_the_most_spin_Å": 3.04, "neighbours": "3 Ga at 1.87 to 1.93 Å", "spin_on_each_atom": {"HSE06": 0.012, "DD-PBE0": 0.012, "r²SCAN": 0.012, "PBEsol": 0.014}, "spin_in_its_sphere_in_HSE06": {"s": 0.001, "p": 0.009}, "isotropic_a_MHz": {"HSE06": -6.05, "DD-PBE0": -6.05, "r²SCAN": -6.27, "PBEsol": -5.92}, "core's_part_of_a_in_HSE06_MHz": 1.53, "axial_b_MHz": {"HSE06": -2.25, "DD-PBE0": -2.24, "r²SCAN": -2.43, "PBEsol": -2.53}, "principal_values_in_HSE06_MHz": [-10.6, -3.88, -3.71], "axis_of_b_in_HSE06": "0.72 -0.42 0.55", "quadrupole_coupling_eQVzz/h_MHz": {"HSE06": 5.0, "DD-PBE0": 4.99, "r²SCAN": 4.84, "PBEsol": 4.91}, "η_in_HSE06": 0.19}], "agreement_between_methods": {"about": "Each is against HSE06. The overlap is 1 − Σ|s − s′|/Σ(|s| + |s′|) over all atoms, and is 1 where their spins are the same. The counts and the mean are over the shells above that have a principal value of 5 MHz or more in HSE06, and the mean is of the changes' sizes, in the principal value whose axis lies nearest to that of HSE06's largest. DD-PBE0 has nearly HSE06's share of exact exchange in this host, so their agreement is little test.", "DD-PBE0": {"overlap_of_the_atoms'_spins": 1.0, "shells_with_the_same_sign_of_a": "8 of 8", "same_strongest_shell": true, "mean_change_in_the_largest_principal_value_percent": 0}, "r²SCAN": {"overlap_of_the_atoms'_spins": 0.99, "shells_with_the_same_sign_of_a": "8 of 8", "same_strongest_shell": false, "mean_change_in_the_largest_principal_value_percent": 10}, "PBEsol": {"overlap_of_the_atoms'_spins": 0.95, "shells_with_the_same_sign_of_a": "8 of 8", "same_strongest_shell": true, "mean_change_in_the_largest_principal_value_percent": 6}}, "host_crystal": {"space_group": "C2/m", "primitive_cell_Å": ["0.0000 3.0398 0.0000", "-1.3888 0.0000 5.6410", "6.1283 -1.5199 0.0022"], "supercell_matrix": [[-2, -2, -1], [-4, 1, 0], [1, -1, -2]], "nearest_image_Å": 12.6}, "run_times": ["a rough start in PBEsol or PBEsol+U, an HSE06 relaxation, and the couplings in HSE06 and then in the three other methods, in VASP (170 atoms): 9,060 s on 32 vCPUs (AMD EPYC)."]}